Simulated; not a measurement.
{"formula": "ZnMo2O7", "space_group": "P2_1", "property": "electronic permittivity and Born charges", "method": {"name": "HSE06 perturbation theory, with the ions held, on the structure from r²SCAN", "program": "dft", "known_error": "In our tests of HSE06 on 19 crystals without moments, the electronic permittivity was typically 2% from the measured one, and at worst 35% too low."}, "notes": ["Those differ slightly, which adds to the error of any difference between the runs, and can by itself fail a check.", "The indices and the reflectance, at normal incidence, hold well below the gap and above the vibrations, and the polarisability is by Clausius and Mossotti's relation. A single permittivity is a mean over directions, and the single index and the reflectance follow from the mean electronic permittivity. The principal indices are listed lowest first, and the birefringence is their spread.", "Tensors have x along a and y in the plane of a and b, and a Born tensor is that of the atom at its site's listed position, with a row for each direction of the field. An element's sites are numbered in the structure's order.", "The structure's stability wasn't tested in HSE06.", "The remaining notes are on the crystal's structure and ground state.", "In a wide-gap oxide of Ti, V, Nb, Ta, Mo or W, the gap in r²SCAN is typically 0 to 15% below the measured edge of absorption, by our tests."], "caution": "Some of these results are doubtful; see the notes after them.", "values": {"electronic_permittivity": 2.96, "refractive_index": 1.72, "principal_refractive_indices": [1.687, 1.708, 1.769], "birefringence": 0.082, "reflectance_below_the_gap": 0.07, "electronic_polarisability_Å3_per_formula_unit": 17.1, "electronic_permittivity_tensor": [[2.93, 0, 0.04], [0, 2.85, 0], [0.04, 0, 3.12]], "born_charges_e": [{"site": "Zn", "mean": 2.8, "tensor": [[3.4, 0.23, 0.64], [-0.47, 2.15, 0.56], [-0.42, 0.24, 2.86]]}, {"site": "Mo1", "mean": 4.28, "tensor": [[4.01, -0.14, 0.06], [-0.13, 3.87, 0.88], [0.27, 0.43, 4.96]]}, {"site": "Mo2", "mean": 5.05, "tensor": [[4.35, 0.5, -0.5], [0.51, 5.42, -0.27], [0.43, 0.16, 5.39]]}, {"site": "O1", "mean": -1.62, "tensor": [[-3.02, 0.32, -1.07], [0.19, -0.56, 0.09], [-0.88, 0.09, -1.29]]}, {"site": "O2", "mean": -1.73, "tensor": [[-1.8, -0.79, 0.84], [-1.09, -1.53, 0.91], [1.03, 0.79, -1.86]]}, {"site": "O3", "mean": -1.68, "tensor": [[-1.04, 0.78, 0.24], [0.93, -3.16, -0.43], [0.26, -0.4, -0.85]]}, {"site": "O4", "mean": -1.65, "tensor": [[-2.87, -0.44, -0.81], [-0.52, -0.81, -0.6], [-0.91, -0.33, -1.27]]}, {"site": "O5", "mean": -1.53, "tensor": [[-0.74, 0.86, 0.3], [0.88, -3.01, -0.68], [0.2, -0.53, -0.83]]}, {"site": "O6", "mean": -2.5, "tensor": [[-0.61, -0.29, -0.53], [-0.51, -1.41, -2.04], [-0.91, -1.79, -5.47]]}, {"site": "O7", "mean": -1.42, "tensor": [[-1.66, 0.52, 0.82], [0.44, -0.96, -0.41], [0.93, -0.47, -1.65]]}]}, "structure": {"cell": {"a": 5.303, "b": 8.843, "c": 7.757, "beta": 84.76}, "sites": [["Zn", "2a", 0.148, 0, 0.3988], ["Mo", "2a", 0.3249, 0.4749, 0.8893], ["Mo", "2a", 0.3853, 0.6155, 0.3385], ["O", "2a", 0.0248, 0.5058, 0.8195], ["O", "2a", 0.1965, 0.4894, 0.4658], ["O", "2a", 0.2543, 0.7882, 0.409], ["O", "2a", 0.3099, 0.0889, 0.5983], ["O", "2a", 0.4023, 0.2853, 0.8654], ["O", "2a", 0.3266, 0.5333, 0.1191], ["O", "2a", 0.4558, 0.0772, 0.244]], "relaxed_in": "r²SCAN", "starting_structure": "a calculated one from the Alexandria database"}, "ground_state": {"method": "r²SCAN", "program": "dft", "energy_above_hull_meV_per_atom": 52, "magnetic_order": "none"}, "notes_on_the_results": {"notes": ["The field's k-mesh was a little too coarse. So HSE06's response is corrected by two thirds of the change that r²SCAN shows from that mesh to a converged one, since HSE06's electronic permittivity changed by about that share in our tests. Uncorrected, the mean electronic permittivity is 2.95.", "The remaining notes are on the crystal's structure and ground state.", "The crystal's relaxation moved far from the starting structure."]}, "run_times": {"this_property": ["HSE06 single point (20 atoms, 8 k-points): 20 s on 16 vCPUs (AMD EPYC).", "HSE06 DFPT permittivity and Born charges with their ground state (20 atoms, 8 k-points): 9.0 min on 16 vCPUs (AMD EPYC).", "r²SCAN DFPT permittivity and Born charges with their ground state (20 atoms, 8 k-points): 58 s on 16 vCPUs (AMD EPYC).", "r²SCAN DFPT permittivity and Born charges with their ground state (20 atoms, 36 k-points, further k-points of its own for the field's response): 19 s on 16 vCPUs (AMD EPYC).", "Together these used 2.8 vCPU-hours."]}}